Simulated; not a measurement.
{"formula": "Mg4Ta2O9", "space_group": "P-3c1", "property": "point defect", "of": {"defect": "Ta on Mg's site", "site": ["Mg", "4d", "1/3", "2/3", 0.3094]}, "method": {"name": "r²SCAN supercell at one k-point, searched from several starting structures in PBEsol, relaxed in VASP, given its energies by single points in our DFT code, corrected for its size, and set against HSE06's band edges, with VASP's changes of energy in a larger supercell of 270 atoms", "program": "VASP 6.6.1 for the supercells' structures, with our DFT code for their energies, our DFT code for the band edges and the permittivity, and pydefect 0.10.1 for the correction", "known_error": "This sort of defect wasn't checked systematically, but donors' levels deeper than 0.1 eV were 0.4 eV from measured ones on average, and anion vacancies' 0.6 eV; formation energies were 0.5 eV off for Schottky and Frenkel pairs, nearly all in halides, and a like calculation of neutral oxygen vacancies was 0.8 eV off; those tests had no larger supercell. All those tests but the oxygen vacancies' had VASP's energies for the supercells, and not our DFT code's. The cells weren't relaxed again in our DFT code, which would usually change the energies only slightly. A capture's relaxation and emission peak are more sensitive to that."}, "notes": ["The remaining notes are on the crystal's structure and ground state.", "In a wide-gap oxide of Ti, V, Nb, Ta, Mo or W, the gap in r²SCAN is typically 0 to 15% below the measured edge of absorption, by our tests."], "caution": "Some of these results are doubtful; see the notes after them.", "values": {"host_band_gap_eV": 5.95, "stable_charges": [3, 2, 1, 0, -1, -2], "transition_levels": [{"charges": "+3/+2", "above_valence_band_eV": 4.18, "below_conduction_band_eV": 1.77}, {"charges": "+2/+1", "above_valence_band_eV": 4.25, "below_conduction_band_eV": 1.71}, {"charges": "+1/0", "above_valence_band_eV": 5.0, "below_conduction_band_eV": 0.95}, {"charges": "0/-1", "above_valence_band_eV": 5.13, "below_conduction_band_eV": 0.82}, {"charges": "-1/-2", "above_valence_band_eV": 5.81, "below_conduction_band_eV": 0.14}], "formation_energy_with_fermi_level_at_valence_band_top_eV": {"+3": -10.99, "+2": -6.81, "+1": -2.56, "0": 2.44, "-1": 7.57, "-2": 13.38, "-3": 19.4}, "formation_energy_with_fermi_level_in_mid_gap_eV": -2.06, "growth_for_these_energies": {"favours_the_defect": "most", "chemical_potentials_from_elements_at_0_K_eV": {"Ta": 0.0, "Mg": -1.63}, "in_equilibrium_with": ["elemental Ta", "solid MgTa₂O₆ (structure by analogy)"]}, "opposite_growth": {"chemical_potentials_from_elements_at_0_K_eV": {"Ta": -8.59, "Mg": -4.85}, "in_equilibrium_with": ["O₂ gas at 1000 K and 1 bar", "solid MgO from the Materials Project"], "adds_to_formation_energy_eV": 5.37}, "unpaired_electrons": {"+3": 0, "+2": 1, "+1": 0, "0": 1, "-1": 0, "-2": 1}, "capture_of_a_carrier": {"charge_before": 2, "captures": "hole", "zero_phonon_line_eV": 4.18, "relaxation_energy_eV": 1.24, "mean_phonon_energy_meV": 68, "huang_rhys_factor": 18.1, "classical_barrier_to_nonradiative_capture_eV": 1.75, "emission_peak_if_radiative_eV": 2.95, "emission_width_at_300_K_eV": 0.74}}, "structure": {"cell": {"a": 5.156, "c": 14.03}, "sites": [["Mg", "4d", "1/3", "2/3", 0.0162], ["Mg", "4d", "1/3", "2/3", 0.3094], ["Ta", "4c", 0, 0, 0.1426], ["O", "6f", 0.2885, 0, 0.25], ["O", "12g", 0.0287, 0.3467, 0.9153]], "relaxed_in": "r²SCAN", "starting_structure": "a measured one from the Crystallography Open Database"}, "ground_state": {"method": "r²SCAN", "program": "our DFT code", "energy_above_hull_meV_per_atom": 0, "magnetic_order": "none"}, "notes_on_the_results": {"notes": ["Charges from +3 to −3 were calculated, in a supercell of 120 atoms whose images lie 10.3 Å apart. There, at one mean-value k-point, away from Γ, VASP relaxed 75 defect structures with PBEsol, and then, with r²SCAN, the best at each charge that the defect held. A relaxation stops, often at its first step in the second functional, once it is predicted to gain under 4 meV more in the first or 8 meV in the second, and that gain is counted. One that runs out of steps may have up to 50 meV left. The size correction (after Kumagai and Oba) uses a static permittivity of 11.4 to 12.9 by axis. Each of two sites of Mg had its own search through the charges. The numbers here are for the site Mg2, on which the defect costs least in r²SCAN, to within 0.05 eV, at a charge of 0.", "Aligned by the mean electrostatic potential, HSE06's valence-band top lies 0.79 eV below r²SCAN's, and its conduction-band bottom 0.33 eV above r²SCAN's, whose gap is 4.83 eV with the supercell's settings. These values leave out spin–orbit coupling, which narrows the ground state's gap by 0.06 eV. Unless it is said below, a deep level stays put while those edges move, so its depth changes by that edge's shift.", "The formation energies and levels are from single points in our DFT code with r²SCAN, at the same k-point, on the structures that VASP relaxed: the perfect cell's and the defect's at charges of +3, +2, +1, 0, −1, −2 and −3. The elements' energies are our DFT code's too, as the chemical potentials are. The structures, the spins, the orbitals that decide which states count, the changes in the larger supercell and the relaxation that follows a capture are VASP's. So are r²SCAN's own gap and band edges above, and the energy by which the perfect crystal traps a carrier, which therefore compares only roughly with the energies here. Any other structure's energy is VASP's, plus the two codes' difference at the nearest of those charges.", "With r²SCAN, VASP also relaxed the states that are stable or nearly so in a larger supercell, of 270 atoms whose images lie 15.5 Å apart, and corrected them likewise. That changed their energies by −0.20 eV at +3, −0.05 eV at +2, +0.01 eV at +1, +0.01 eV at 0, −0.01 eV at −1, −0.07 eV at −2 and −0.11 eV at −3. The results include those changes, while the structures, the relaxation that follows a capture and any other state's energy are the first cell's. Counting from the valence-band top, the first cell alone gave (+3/+2) at 4.03 eV; (+2/+1) at 4.19 eV; (+1/0) at 5.00 eV; (0/−1) at 5.15 eV; (−1/−2) at 5.88 eV. A still larger cell might move (+3/+2) and the formation energy by up to as much again, either way.", "At a charge of +3, it has 6 O at 1.93 to 2.07 Å, where Mg had 6 O at 2.02 to 2.19 Å. At a charge of +2, with one unpaired electron and 58% of the atoms' spin on one Ta, it has 6 O at 1.94 to 2.15 Å, where Mg had 6 O at 2.02 to 2.19 Å. At a charge of +1, it has 6 O at 1.97 to 2.22 Å, where Mg had 6 O at 2.02 to 2.19 Å, and lies 0.3 Å off the site. At a charge of 0, with one unpaired electron and 78% of the atoms' spin on two Ta, it has 6 O at 2.02 to 2.22 Å, where Mg had 6 O at 2.02 to 2.19 Å, and lies 0.3 Å off the site. At a charge of −1, it has 6 O at 2.02 to 2.20 Å, where Mg had 6 O at 2.02 to 2.19 Å, and lies 0.3 Å off the site.", "At a charge of +2 the defect can capture a hole from the valence-band top, which frees 4.18 eV. The atoms then move, by 2.7 amu^½ Å in mass-weighted distance, and give 1.24 eV to phonons, so the emission peaks at 2.95 eV. Of that relaxation, 0.29 eV is the correction for the cell's size, mostly for the ions' polarisation beyond it. The motion and its forces are only those within the cell. By the forces that set off that motion, the phonons' mean energy is 68 meV, and so the Huang–Rhys factor is 18. That makes the band 0.68 eV wide at half its height in the cold, and 0.74 eV at 300 K. The two states' parabolas cross 1.8 eV up, which is the classical barrier to capture without light. Any error in HSE06's gap passes into these energies. Stiff modes rule the phonons' mean energy, so the Huang–Rhys factor is a lower bound. This isn't the light of a transition within Ta's own d or f shells, which wasn't calculated. The hole is taken from its band's edge, though by this method it first traps itself in this crystal, by 0.86 eV, which would lower the zero-phonon line by as much. In our tests in GaN, this method's emission peaks were 0.15 to 0.9 eV too low.", "Where Ta has a partly filled d or f shell, its levels are less sure, since r²SCAN misplaces such a shell. That near the conduction-band bottom, and at so high a charge, (−1/−2) may not lie in the gap at all, given the error of the correction for the cell's size.", "The levels on the other site are only for information, and are from r²SCAN's energies in the first supercell, counted from HSE06's valence-band top. On Mg1 it costs 0.02 eV less in mid-gap, and has (+3/+2) at 4.13 eV; (+2/+1) at 4.66 eV; (+1/−1) at 5.14 eV; (−1/−2) at 5.62 eV.", "O₂ is taken as no richer than at 1000 K and 1 bar, and all else is at 0 K. With the Fermi level less than 3.66 eV above the valence-band top its energy is below zero, so it would form until it had pushed the Fermi level back.", "At a charge of −3, where it isn't stable, the last carriers may be the band's own, which only so small a cell holds near the defect. The size correction reaches 1.6 eV in the first supercell, so the energy at a charge of +3 is less sure. The level (−1/−2) lies inside r²SCAN's own conduction band, and would leave the gap if it moved with that edge to HSE06's. By this method, the last electron at a charge of −2 is bound hardly more deeply, if at all, than one that traps itself in the perfect crystal, which gains 0.65 eV with its self-interaction avoided. So it may belong or pass to the host, and that charge may not be stable. The charges +2 and 0 are stable by 0.06 eV at most, which is within this method's error, so they may not all be stable. Its structure at a charge of −2 isn't described here, and may differ by bonds that are broken or made. Each charge's spin was chosen at a k-point that splits degenerate levels, and in PBEsol unless another came close there, so a higher one may be the true one. Only the nearest neighbours are listed, so longer bonds may be left out. An element's sites are numbered in the order in which the structure lists them. In such a compound of Ta, HSE06's gap may be too wide as well as too narrow, and the levels' depths err with it. The edges' error also passes into the formation energies of charged states, and of those with a shallow or localised carrier."]}, "run_times": {"this_property": ["Our DFT code, HSE06 single point with band energies (30 atoms, 36 k-points, bands at 3 k-points): 1.7 min on 16 vCPUs (AMD EPYC).", "Our DFT code, r²SCAN single point with band energies (30 atoms, 72 k-points, bands at 4 k-points): 19 s on 4 vCPUs (Intel Xeon 6975P-C).", "Our DFT code, r²SCAN DFPT Γ-point phonons, permittivity and Born charges with their ground state (30 atoms, 36 k-points, further k-points of its own for the field's response): 61 s on 16 vCPUs (AMD EPYC).", "pydefect, finite-size charge corrections, 86 runs: 2 to 3 s each on 4 vCPUs, summing to 3.3 min.", "Our DFT code, r²SCAN single point, 8 runs (120 atoms, 1 k-point): from 22 s to 1.7 min (spin-polarised, charged cell) on 4 vCPUs (Intel Xeon), summing to 8.5 min.", "Its runs, timed or not, include those on the perfect crystal, and any on an element, but not those behind its hull of competing phases."]}}